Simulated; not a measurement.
{"formula": "ZrNiBN", "space_group": "P4/nmm", "property": "orbital make-up of the electronic states", "method": {"name": "r²SCAN, with Löwdin's projections of the states", "program": "our DFT code", "known_error": "In our tests on 61 crystals, our DFT code and VASP agreed within 0.05 eV on a centre and 1 point on a share nine times in ten, but another choice of orbitals often changes a share by 10 to 60% of itself, and typically moves a centre by 0.1 eV, or by 0.3 for an early metal's d and 0.7 for a metal's p."}, "notes": ["Our DFT code projects the states on free atoms' orbitals, made orthogonal by Löwdin's method, and our own script averages over energy, so counts and shares are approximate.", "A shell's centre is the mean energy of the middle 80% of its filled states, over all its element's atoms, and its marks are the means around their 10% and 90% points. Its count includes its share of the bonds, so a formally empty shell has one too.", "What a shell has below the lowest energy that is counted, as in the 2s bands of N, O and F, is left out, so its count can be short.", "Energies are from the Fermi level, and states are counted down to −12 eV. A shell may have gaps between its marks, so its centre is a mean and needn't be a level. Weight in a distant band can pull a mark far out, and the centre too.", "Densities of states are of both spins, and are converged to about 5%, except beside narrow peaks and in dips. Those at the Fermi level are averaged over about 0.1 eV, so beside a steep edge they take in its tail.", "The rest of the states lies in shells that aren't named, such as most elements' outer s, or in no orbital, as between the atoms. Most metals' empty p shells aren't projected on, so their neighbours' counts and shares take in part of that weight."], "structure": {"origin_choice": 2, "cell": {"a": 3.338, "c": 7.296}, "sites": [["Zr", "2c", 0.25, 0.25, 0.3236], ["Ni", "2a", 0.75, 0.25, 0], ["B", "2c", 0.25, 0.25, 0.8321], ["N", "2c", 0.25, 0.25, 0.628]], "relaxed_in": "r²SCAN", "starting_structure": "a calculated one from the Alexandria database"}, "values": {"filled_shells": {"Zr 4d": {"electrons_per_atom": 2.6, "centre_eV": -4.01, "lower_mark_eV": -8.0, "upper_mark_eV": -0.5}, "Ni 3d": {"electrons_per_atom": 8.7, "centre_eV": -2.87, "lower_mark_eV": -5.1, "upper_mark_eV": -1.2}, "B 2p": {"electrons_per_atom": 2.4, "centre_eV": -5.05, "lower_mark_eV": -7.7, "upper_mark_eV": -1.4}, "N 2p": {"electrons_per_atom": 4.1, "centre_eV": -5.7, "lower_mark_eV": -8.3, "upper_mark_eV": -2.5}}, "states_at_the_fermi_level_per_eV_per_atom": 0.35, "mean_states_per_eV_per_atom_in_ranges_from_the_fermi_level": {"−1.5 to 0 eV": 0.4, "−0.3 to 0 eV": 0.32, "0 to 0.3 eV": 0.34, "0 to 1.5 eV": 0.3}, "shares_at_the_fermi_level_percent": {"Ni 3d": 44, "Zr 4d": 34, "B 2p": 10, "N 2p": 7, "the rest": 5}, "states_at_the_fermi_level_per_eV_per_atom_of_its_element": {"Zr 4d": 0.48, "Ni 3d": 0.61, "B 2p": 0.14, "N 2p": 0.092}}, "ground_state": {"method": "r²SCAN", "program": "our DFT code", "energy_above_hull_meV_per_atom": 47, "magnetic_order": "none"}, "notes_on_the_results": {"notes": ["Within 1.5 eV of the Fermi level the density of states, per eV and atom and averaged over about 0.1 eV, is highest (0.63) at the lower end of that range. Within 1.5 eV of the Fermi level it is lowest (0.24) at +0.90 eV."]}, "run_times": {"this_property": ["Our DFT code, r²SCAN single point with density of states (8 atoms, 605 k-points, 3,600-point k-mesh for the density of states): 26 s on 4 vCPUs (AMD EPYC)."]}}